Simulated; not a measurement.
{"formula": "Y5Ru", "space_group": "P4/mmm", "property": "optical response and colour of a metal", "method": {"name": "r²SCAN", "program": "dft", "known_error": "In our tests on 21 metals, its reflectance near 633 nm missed the measured one by 4 percentage points in the median, but by 19 to 28 in copper, TiN and AuAl₂, and in an earlier test by 38 in VN."}, "notes": ["The spectrum is that of independent particles, without local fields or spin–orbit coupling. The free electrons' damping isn't calculated, but taken as 0.1 eV. The transitions between bands are smeared by 0.1 eV, and their lifetimes, which would smooth peaks and dips, are left out.", "A reflectance is a flat surface's at normal incidence, and the colour is that of its mirror reflection in daylight. They and ε are means over polarisations. The film is free-standing and has that mean ε, and the sunlight is AM1.5G. The sphere is far smaller than the wavelength, and a value for a range is a mean over photon energy.", "These are the figures of the magnetic order that is given, and can change much with that order. The plasma energy and colour can be far off if the moments are false.", "The lowest plasmon is taken as the first energy at which ε₁ rises through zero with an ε₂ under 2, or under 5 if that zero is sharp. The strongest peak of energy loss can lie far higher. Over 8 eV ε₁ often grazes zero, so the plasmon can be many eV wide, and another zero could have counted. Its energy hasn't been tested against measurement."], "caution": "The crystal's structure or ground state is in some doubt; see the notes after the results.", "values": {"unscreened_plasma_energy_of_free_electrons_eV": 1.71, "least_unscreened_plasma_energy_over_polarisations_eV": 1.32, "polarisation_of_plasmon_and_onset": "across c", "lowest_plasmon_eV": 11.83, "interband_onset_eV": null, "reflectance_percent": {"450 nm": 48, "550 nm": 50, "633 nm": 51, "650 nm": 51}, "permittivity_at_633_nm": {"ε1": -0.8, "ε2": 16}, "interband_ε2": {"0.5 eV": 65, "0.75 eV": 56, "1 eV": 44, "1.25 eV": 25, "1.5 eV": 18, "2 eV": 16, "3 eV": 11, "5 eV": 4.5}, "plasmonic_quality_−ε1/ε2_at_633_nm": 0.05, "colour_CIELAB": {"L*": 76, "a*": 0, "b*": 2, "C*": 2}, "sunlight_absorbed_by_an_opaque_piece_percent": 44, "daylight_through_a_10_nm_film_percent": 30, "width_of_hyperbolic_range_eV": 0.0, "absorption_of_a_small_sphere_in_water_um2_per_um3": {"400 to 700 nm": 20, "700 to 1350 nm": 6.3}, "mean_interband_ε2_from_800_to_2500_nm": 41}, "structure": {"cell": {"a": 3.507, "c": 14.148}, "sites": [["Y", "1a", 0, 0, 0], ["Y", "2g", 0, 0, 0.3859], ["Y", "2h", 0.5, 0.5, 0.179], ["Ru", "1d", 0.5, 0.5, 0.5]], "relaxed_in": "r²SCAN", "starting_structure": "a calculated one from the Alexandria database"}, "ground_state": {"method": "r²SCAN", "program": "dft", "energy_above_hull_meV_per_atom": 101, "magnetic_order": "antiferromagnetic"}, "notes_on_the_results": {"notes": ["The free electrons' plasma energy is 1.71 eV (1.9 across c and 1.3 along c). The plasmon is given for light polarised across c, where the crystal conducts best. That polarisation's ε₁ first rises through zero at 0.16 eV, but with an ε₂ of 136 that is too damped to count as a plasmon. The lowest zero that is sharp, or has little loss, is the plasmon at 11.83 eV.", "Up to 8 eV, the mean ε₂ of the transitions between bands has a local peak of 3.6 at 7.3 eV. For light polarised across c, the ε₂ of the transitions between bands is already over 1 at 0.3 eV, the lowest energy that is looked at, so no onset is given. A clear window, in which it stays under 1 just above the plasmon, is looked for only where the plasmon lies under 5 eV.", "The absorption of a small sphere of it in water has no strong, clear peak between 0.5 and 5 eV, but rises to 112 μm² per μm³ by 5 eV. The sphere's plasmon needs ε₁ near −3.5 and a small ε₂.", "From 3.53 eV to 3.84 eV, ε₁ is negative for one polarisation and positive for another, and that is the widest of several such stretches. But to count as hyperbolic it has to be larger in size than ε₂ in both, and no such range is 0.05 eV wide. Within that stretch it comes nearest at 3.68 eV, where ε is −1.9 + 10i across c and 1.4 + 7.8i along c.", "The remaining notes are on the crystal's structure and ground state.", "DFT often gives a metal weak moments that the real one lacks, so this one's may not be real.", "Against the structure on which the magnetic orders were first compared, the lowest one's relaxation strains the crystal by up to 2.1% and shifts atoms by up to 0.07 Å."]}, "run_times": {"this_property": ["r²SCAN single point with independent-particle optics (6 atoms, 512 k-points, 128-point k-mesh for the optics, 115 bands, k·p interpolation between the k-points, spin-polarised): 4.2 min on 4 vCPUs (Intel Xeon)."]}}